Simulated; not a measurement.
{"formula": "W3Te2Se4", "space_group": "P-6m2", "property": "point defect", "of": {"defect": "Se vacancy", "site": ["Se", "2g", 0, 0, 0.251]}, "method": {"name": "HSE06 supercell at one k-point, with the atoms held where r²SCAN+rVV10 left them after a search in PBEsol, and corrected for its size", "program": "VASP 6.6.1, with our DFT code for the band gap and the permittivities, and pydefect 0.10.1 for the correction", "known_error": "Seven anion vacancies' levels were 0.5 eV from measured ones on average."}, "notes": ["The remaining notes are on the crystal's structure and ground state.", "Without spin–orbit coupling, a narrow gap in r²SCAN+rVV10 of a compound of Sb, Te, Hg or Tl can be too wide as well as too narrow.", "With spin–orbit coupling a gap in r²SCAN+rVV10 is usually too narrow, so it needn't be nearer the real one than the gap without."], "caution": "Some of these results are doubtful; see the notes after them.", "values": {}, "structure": {"cell": {"a": 3.373, "c": 20.91}, "sites": [["W", "1a", 0, 0, 0], ["W", "2h", "1/3", "2/3", 0.3295], ["Te", "2h", "1/3", "2/3", 0.0893], ["Se", "2g", 0, 0, 0.251], ["Se", "2g", 0, 0, 0.4079]], "relaxed_in": "r²SCAN+rVV10", "starting_structure": "a calculated one from the Alexandria database"}, "ground_state": {"method": "r²SCAN+rVV10", "program": "our DFT code", "energy_above_hull_meV_per_atom": 50, "magnetic_order": "none"}, "notes_on_the_results": {"notes": ["Charges from +2 to −2 were calculated, in a supercell of 81 atoms whose images lie 10.1 Å apart. There, at one mean-value k-point, away from Γ, VASP relaxed ten defect structures with PBEsol, and then, with r²SCAN+rVV10, the best at each charge that the defect held. A relaxation stops, often at its first step in the second functional, once it is predicted to gain under 4 meV more in the first or 8 meV in the second, and that gain is counted. One that runs out of steps may have up to 50 meV left. The size correction (after Kumagai and Oba) uses a static permittivity of 6.0 to 16.1 by axis. Of two sites it is on the one that is lowest at a charge of +2, by 0.06 eV in PBEsol. Its other charges were started only there, and on another site its levels may differ.", "VASP then ran HSE06 on three of the defect's structures and on the perfect cell, with the atoms held. Those are the states that were stable in r²SCAN or might become so, and the hybrid hasn't tested any other charge. The valence-band top is the perfect cell's highest level, moved by r²SCAN's step from its k-point to the true top, and the gap of 1.1 eV is HSE06's by our DFT code. These values leave out spin–orbit coupling, which narrows the ground state's gap by 0.24 eV.", "Its levels in HSE06 aren't settled, since not every run finished soundly.", "Counting from the valence-band top, the study from r²SCAN+rVV10's energies, in the same gap, has (0/−1) at 0.82 eV; (−1/−2) at 1.05 eV.", "These further numbers aren't settled. By HSE06's own states, at 0 and −1, (0/−1) lies 0.28 eV below the conduction-band bottom."]}, "run_times": {"this_property": ["Our DFT code, r²SCAN single point, 2 runs (9 atoms): 12 s (98 k-points) and 16 s (242 k-points) on 4 vCPUs (AMD EPYC).", "Our DFT code, r²SCAN single point with band energies, 2 runs (9 atoms, 98 k-points): 12 s (bands at 6 k-points) and 16 s (bands at 39 k-points) on 4 vCPUs (AMD EPYC).", "Our DFT code, HSE06 single point with band energies (9 atoms, 128 k-points, bands at 3 k-points): 1.8 min on 16 vCPUs (AMD EPYC).", "Our DFT code, r²SCAN single point with band energies (9 atoms, 162 k-points, bands at 4 k-points): 12 s on 4 vCPUs (AMD EPYC).", "Our DFT code, r²SCAN DFPT Γ-point phonons, permittivity and Born charges with their ground state (9 atoms, 242 k-points, further k-points of its own for the field's response): 75 s on 16 vCPUs (AMD EPYC).", "pydefect, finite-size charge corrections, 11 runs: 2 to 4 s each on 4 vCPUs (AMD EPYC), summing to 33 s.", "Its runs, timed or not, include those on the perfect crystal, and the semilocal search for the defect's structures."]}}